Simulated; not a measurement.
{"formula": "BaMn2O3", "space_group": "Immm", "property": "refractive index and optical absorption", "method": {"name": "r²SCAN+U by independent particles, moved to HSE06's gap, without excitons, local fields, phonons or spin–orbit coupling", "program": "dft", "known_error": "We have no test on magnets, and in our tests on 54 other crystals with direct gaps over 1.2 eV, it missed the refractive index measured below the gap by 3% on average."}, "notes": ["In a magnet one shift for all transitions is crude, and those within an ion's own shell, which colour many such crystals, are missing. Its magnetic order, with its orbitals, has less symmetry than the given structure, and so adds to any difference between polarisations. Domains, or warmth, would average that part out.", "The onsets share the error of HSE06's gap. In our tests on eight chalcogenides of divalent manganese, HSE06 missed the measured gap by 0.3 eV on average, and was about 1 eV too narrow in the one oxide.", "The remaining notes are on the crystal's structure and ground state.", "In our tests on oxides of divalent Mn or Ni, the gap in r²SCAN with a U was mostly too narrow, by up to 1.8 eV.", "r²SCAN+U can choose the wrong magnetic order, or give one to a crystal that really has none."], "caution": "Some of these results are doubtful; see the notes after them.", "structure": {"cell": {"a": 3.546, "b": 4.381, "c": 10.973}, "sites": [["Ba", "2a", 0, 0, 0], ["Mn", "4i", 0, 0, 0.312], ["O", "2c", 0.5, 0.5, 0], ["O", "4j", 0.5, 0, 0.2043]], "relaxed_in": "r²SCAN+U (U = 1.7 eV on Mn)", "starting_structure": "a measured one from the Crystallography Open Database"}, "values": {"refractive_index_at_long_wavelengths": 2.04, "electronic_permittivity": 4.17, "refractive_index_at_589_nm": 2.1, "refractive_index_at_589_nm_by_polarisation": {"along a": 2.1, "along b": 2.08, "along c": 2.12}, "birefringence_at_long_wavelengths": 0.036, "birefringence_at_589_nm": 0.039, "abbe_number": 24, "onset_of_direct_absorption_at_1_per_μm_eV": 3.35, "onset_above_band_gap_eV": 0.67, "onset_of_direct_absorption_at_10_per_μm_eV": 4.59, "direct_absorption_at_589_nm_per_μm": 0, "efficiency_of_an_ideal_solar_cell_0.5_μm_thick_by_direct_absorption_percent": 1.8}, "ground_state": {"method": "r²SCAN+U", "program": "dft", "energy_above_hull_meV_per_atom": 0, "magnetic_order": "antiferromagnetic"}, "notes_on_the_results": {"notes": ["Every transition is moved up by 0.85 eV, which makes the least direct gap 3.04 eV, as in HSE06. The band gap in HSE06 is 2.69 eV, and without phonons nothing is absorbed between the two.", "The transition across r²SCAN+U's least direct gap is weak: its Kane energy 2|p|²/m is 0.06 eV, as a mean over polarisations (0.00 along a, 0.00 along b and 0.18 along c). That is summed over the 2 transitions within about 0.03 eV of the lowest. The first transition at that point whose mean Kane energy is 1 eV or more lies 0.81 eV higher.", "Direct absorption that is under 1 per μm, but can still matter in a thick piece, begins at the least direct gap of 3.04 eV.", "Some polarisation reaches 1 per μm at 3.20 eV, and at 3.83 eV all of them do, a spread of 0.63 eV. By axis, it is first reached at 3.79 eV along a, 3.20 eV along b and 3.41 eV along c.", "Up to 10 eV, the mean ε₂, smoothed, has peaks of 2.9 at 5.3 eV, 4.9 at 6.6 eV and 4.7 at 7.9 eV.", "Sunlight (AM1.5G) offers 4.1 mA/cm² above the band gap of 2.69 eV, of which a film 500 nm thick on a mirror, with no reflection at its front, absorbs 0.8 by direct transitions. With only the radiative loss of a perfect absorber with that gap, a film's efficiency would be 1.8%. With so indirect a gap a real film also absorbs with a phonon's help, as silicon does, and could be far more efficient.", "The order of its spins splits polarisations that the given structure makes alike, so the spread of the onsets is unsure, and the birefringence may owe something to that order.", "The remaining notes are on the crystal's structure and ground state.", "In its magnetic order, a distortion strains the crystal by up to 0.4%, which is averaged out in the structure that is given."]}, "run_times": {"this_property": ["HSE06 single point with band energies (12 atoms, 36 k-points, bands at 1 k-point, spin-polarised): 21 s on 16 vCPUs (AMD EPYC).", "r²SCAN+U single point with independent-particle optics, 2 runs (12 atoms, 288 k-points, spin-polarised): 31 s (1 k-point for the optics, 48 empty bands) and 13 min (67 empty bands) on 16 vCPUs (AMD EPYC).", "Together these used 3.7 vCPU-hours."]}}